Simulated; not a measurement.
{"reaction": "GaH2(SH) → GaH + H2S", "what": "Reductive elimination of H–SH from dihydrido(sulfanyl)gallium, in the gas", "ligands": {"SH": "sulfanyl"}, "about": "Each species is calculated as one uncharged molecule in vacuum, in its lowest form found, whatever its form in a real solid, liquid or vapour. Molecules are chosen to fill series, and some have never been made.", "series": ["Reductive elimination of H–SH from MH2(SH), in the gas", "Reductive elimination of H–X from GaH2X, in the gas"], "method": {"program": "The DFT code, in Gaussian basis sets, with all electrons and scalar relativity (X2C).", "structures": "Shapes, conformers and spins were searched with the learned potential OrbMol-v2. The lowest few of each spin were then relaxed in PBE0-D3(BJ), which also gave the harmonic vibrations. That used x2c-TZVPPall on C and H, and the energies' basis on other atoms.", "energies": "Single points on those structures, each with a search for lower electronic states, in x2c-TZVPPall (quadruple zeta from K on) with added diffuse functions, and with no counterpoise correction. Open shells are unrestricted, and so is a singlet where that lowers it. Each species has the spin that is lowest in ωB97M-V, which is the main method. ωB97M(2) is a double hybrid.", "CCSD(T)": "On restricted Hartree–Fock orbitals, in x2c-TZVPPall, plus MP2's change on going to x2c-QZVPPall with added diffuse functions. Hf to Hg instead have cc-pwCVTZ-PP and cc-pwCVQZ-PP, with core potentials. The valence is correlated, with any shells just under it, and the rest is frozen. It isn't extrapolated to a complete basis.", "thermal_terms": "An ideal gas at 1 bar, of rigid rotors with PBE0-D3(BJ)'s unscaled harmonic vibrations. The entropy of modes under about 100 cm⁻¹ is damped by Grimme's formula. Only one conformer counts, so entropies and free energies of floppy molecules are rough. All the methods share these terms, and the spin–orbit shift.", "charges_and_bond_orders": "Intrinsic charges and spin populations come from the DFT code's own form of intrinsic atomic orbitals, and bond orders are Wiberg–Mayer indices in similar orbitals.", "spin_orbit_coupling": "Only degenerate radicals' first-order lowering is counted, from their PBE0 orbitals, or for a free atom from the DFT code's built-in PBE atom."}, "check_against_measurements": "This reaction counts as unchecked, as the check had too few cases like it. On 16 measured enthalpies of reductive elimination (of H2, CH4, SiH4 or a halogen, mostly from groups 13 and 14), ωB97M-V is off by a mean of 11 kJ/mol (3.7%), and passes the marks that were set beforehand.", "check_of_the_search": "Of 139 random reactions that were searched again, with 2.5 times the effort and other random starts, 0 of 263 species and 2 of 32 saddles came out over 4 kJ/mol lower. The largest fall in a barrier was 41 kJ/mol (13%). The reaction enthalpies moved by a mean of 0.1 kJ/mol (0.04%). That leaves out 1 whose repeat hadn't ended.", "products_less_reactants": {"enthalpy_at_298_K_kJ_per_mol": {"ωB97M-V": 150.4, "PBE0-D3(BJ)": 163.0, "r²SCAN-D4": 176.4, "ωB97M(2)": 158.8, "CCSD(T)": 150.8}, "agreement": "The 5 values agree on its sign. They span 26 kJ/mol, or 17% of ωB97M-V's.", "its_parts_kJ_per_mol": {"ωB97M-V electronic energy": 155.8, "spin–orbit shift": 0.0, "PBE0-D3(BJ) zero-point energy": -10.9, "heating to 298 K": 5.4}, "PBE0-D3(BJ)_entropy_at_298_K_J_per_mol_K": 128, "ωB97M-V_Gibbs_energy_at_1_bar_kJ_per_mol": {"298 K": 112, "500 K": 87, "700 K": 62}, "D3(BJ)_dispersion's_part_of_PBE0's_value_kJ_per_mol": 3.9}, "barrier": {"path": "One step, in the reactant's spin, in which a hydrogen moves from the centre to the ligand, which leaves. No other mechanism was searched, and one may be faster.", "search": "It's the lowest found in 16 tries with the learned potential OrbMol-v2, refined in PBE0-D3(BJ). It was followed downhill to both sides in PBE0-D3(BJ) too.", "check_against_measurements": "This reaction counts as unchecked, as the check had too few cases like it. A check on 9 measured activation energies (of β-hydride elimination from alkyls of B, Al and Ga, and of the decay of SiH4, Si2H6 and GeH4) missed its marks, as only 5 gave a saddle in PBE0. With ωB97M-V added for such saddles, 9 of the same cases give one, and ωB97M-V is off by a mean of 10 kJ/mol (6.3%), and most on Si2H6, whose saddle lies under its products. Its changes between like molecules are 83% off, and too few are clear for a verdict.", "from_the_separate_reactants_to_the_saddle_without_tunnelling": {"enthalpy_at_298_K_kJ_per_mol": {"ωB97M-V": 239.2, "PBE0-D3(BJ)": 220.2, "r²SCAN-D4": 213.3, "ωB97M(2)": 245.1, "CCSD(T)": 229.7}, "agreement": "The 5 values agree on its sign. They span 32 kJ/mol, or 13% of ωB97M-V's.", "its_parts_kJ_per_mol": {"ωB97M-V electronic energy": 246.8, "spin–orbit shift": 0.0, "PBE0-D3(BJ) zero-point energy": -8.2, "heating to 298 K": 0.7}, "PBE0-D3(BJ)_entropy_at_298_K_J_per_mol_K": 14, "ωB97M-V_Gibbs_energy_at_1_bar_kJ_per_mol": {"298 K": 235, "500 K": 232, "700 K": 230}, "D3(BJ)_dispersion's_part_of_PBE0's_value_kJ_per_mol": -0.2}, "saddle_in_PBE0-D3(BJ)": {"imaginary_wavenumber_cm⁻¹": 998, "breaking": [{"bond": "Ga–H", "length_Å": 1.617, "order": 0.68}, {"bond": "Ga–S", "length_Å": 2.565, "order": 0.88}], "forming": [{"bond": "S–H", "length_Å": 1.805, "order": 0.28}], "moving_hydrogen's_intrinsic_charge_e": 0.04, "centre's_intrinsic_charge_e": 0.28, "atoms_Å": "Ga 0.000 0.000 0.000; H -1.183 -0.562 -0.859; H 1.325 -0.548 0.748; S 1.732 -1.839 -0.446; H 2.796 -1.021 -0.448"}}, "rates": {"method": "Transition-state theory for this one path, with no tunnelling or recrossing. It's capped where the step or its reverse would outrun the collisions of hard spheres 5 Å across. It's the forward rate alone, in the high-pressure limit, so a small molecule at a reactor's pressure can be far slower, and a surface far faster. The rates aren't checked against measurements, and an error of 10 kJ/mol changes one 8-fold at 300 °C. The methods share their entropies, whose error can be tenfold too, and isn't in the spread.", "200 °C": {"log10_of_the_rate_per_s": {"ωB97M-V": -12.7, "PBE0-D3(BJ)": -10.6, "r²SCAN-D4": -9.8, "ωB97M(2)": -13.4, "CCSD(T)": -11.7}, "spread_across_methods_in_powers_of_ten": 3.5, "in_ωB97M-V": {"set_by": "the saddle", "ΔH_kJ_per_mol": 239, "log10_of_the_prefactor_of_exp(−ΔH/RT)_per_s": 13.6}}, "300 °C": {"log10_of_the_rate_per_s": {"ωB97M-V": -8.0, "PBE0-D3(BJ)": -6.3, "r²SCAN-D4": -5.7, "ωB97M(2)": -8.6, "CCSD(T)": -7.2}, "spread_across_methods_in_powers_of_ten": 2.9, "in_ωB97M-V": {"set_by": "the saddle", "ΔH_kJ_per_mol": 238, "log10_of_the_prefactor_of_exp(−ΔH/RT)_per_s": 13.7}}, "400 °C": {"log10_of_the_rate_per_s": {"ωB97M-V": -4.7, "PBE0-D3(BJ)": -3.3, "r²SCAN-D4": -2.7, "ωB97M(2)": -5.2, "CCSD(T)": -4.0}, "spread_across_methods_in_powers_of_ten": 2.5, "in_ωB97M-V": {"set_by": "the saddle", "ΔH_kJ_per_mol": 238, "log10_of_the_prefactor_of_exp(−ΔH/RT)_per_s": 13.7}}}, "species": [{"species": "GaH2(SH)", "name": "dihydrido(sulfanyl)gallium", "formula": "H3GaS", "spin": "singlet", "starts_relaxed": {"by the learned potential": 24, "by DFT, until clearly higher": 3}, "in_PBE0-D3(BJ)": {"bonds_to_the_centre": [{"ligand": "H", "count": 2, "distances_Å": {"Ga–H": 1.544}, "bond_order": 0.93, "relaxed_force_constant_N_per_m": 236, "ligand's_intrinsic_charge_e": -0.15}, {"ligand": "SH", "count": 1, "distances_Å": {"Ga–S": 2.19}, "bond_order": 1.18, "relaxed_force_constant_N_per_m": 215, "ligand's_intrinsic_charge_e": -0.2}], "angles_degrees": {"H–Ga–H": [127], "H–Ga–S": [115, 118]}, "centre's_charge_e": {"intrinsic": 0.49, "Bader": 1.2}, "dipole_moment_D": 1.17, "highest_filled_level_eV": -7.73, "orbital_gap_eV": 6.21, "zero_point_energy_kJ_per_mol": 60.1, "entropy_at_298_K_J_per_mol_K": 278, "strongest_harmonic_infrared_bands_[cm⁻¹,km/mol]": [[404, 50], [601, 66], [742, 126], [2015, 100], [2029, 173]], "atoms_Å": "Ga 0.000 0.000 0.000; H -1.072 -0.132 -1.103; H -0.167 0.661 1.385; S 1.988 -0.830 -0.396; H 1.688 -1.274 -1.626"}}, {"species": "GaH", "name": "gallium monohydride", "formula": "HGa", "spin": "singlet", "spins_tried": ["singlet", "triplet"], "starts_relaxed": {"by the learned potential": 14, "by DFT, until clearly higher": 2}, "in_PBE0-D3(BJ)": {"bonds_to_the_centre": [{"ligand": "H", "count": 1, "distances_Å": {"Ga–H": 1.674}, "bond_order": 0.96, "relaxed_force_constant_N_per_m": 145, "ligand's_intrinsic_charge_e": -0.2}], "centre's_charge_e": {"intrinsic": 0.2, "Bader": 0.51}, "dipole_moment_D": 0.47, "highest_filled_level_eV": -5.97, "orbital_gap_eV": 4.27, "zero_point_energy_kJ_per_mol": 9.4, "entropy_at_298_K_J_per_mol_K": 200, "strongest_harmonic_infrared_bands_[cm⁻¹,km/mol]": [[1572, 852]], "atoms_Å": "Ga 0.000 0.000 0.000; H -1.279 0.527 0.943"}}, {"species": "H2S", "name": "hydrogen sulfide", "formula": "H2S", "smiles": "S", "spin": "singlet"}], "run_times": ["search over shapes, conformers and spins, with the learned potential OrbMol-v2, 3 runs (2 to 5 atoms): 13 to 20 s each on 4 vCPUs (AMD EPYC).", "PBE0-D3(BJ) relaxations and vibrations, in the DFT code, 3 runs (2 to 5 atoms): 8 to 107 s each on 4 vCPUs (AMD EPYC).", "single points in four functionals, with PBE0's charges and bond orders, in the DFT code, 4 runs (2 to 5 atoms): 10 to 41 s each on 4 vCPUs (AMD EPYC).", "CCSD(T) in a triple-zeta basis, and MP2 in a quadruple-zeta one, in the DFT code, 4 runs (2 to 5 atoms): 5 to 15 s each on 4 vCPUs (AMD EPYC).", "search for the saddle point, with the learned potential OrbMol-v2 (5 atoms): 50 s on 4 vCPUs (AMD EPYC).", "PBE0-D3(BJ) saddle search and vibrations, in the DFT code (5 atoms): 112 s on 4 vCPUs (AMD EPYC)."]}